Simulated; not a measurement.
{"material": "amorphous SiO₂/largely crystalline HfO₂ with an oxide layer of 50% Ge and 50% V, at 3.6×10¹⁴ cations/cm²", "family": "thinner and thicker dipole layers between amorphous silica and largely crystalline hafnia", "design": {"dopant": "V", "codopant": "Ge", "share": 50, "cations": 4}, "added_cations_1e14_per_cm2": {"Ge": 1.81, "V": 1.81}, "method": "Learned potentials made this structure. NEP89 quenched the two films, and PET-MAD relaxed them, and then, with every mass set to 25 u, melted the middle of the stack at 5000 K, held it at 3200 K for 4.5 ps, cooled it to 1400 K in 9 ps and then to 100 K, and relaxed it. r²SCAN at 500 eV (PAW, Γ point, dipole correction) then relaxed it for up to 12 steps, towards 0.12 eV/Å. Atoms tagged 0 stayed where the potentials put them, and those tagged 2 moved as one body. The undoped stacks' and crystalline oxides' values were calculated beforehand in the DFT code, with the same PAW files. A threshold shift is the vacuum step of a blank, which is the same stack with a layer of HfO₂, less this stack's. The blank's layer has as many cations as this one. What HSE06 adds to the blank is taken from a blank with eight. No cell was tested for whether bonds still join the silica to the hafnia.", "check_against_measurements": "At this dose the method failed its check. With La, Al and Y, mean shifts from the blank were 0.165 V off, where predicting no shift gives 0.166, though the three came out in the measured order. From the stack with no layer, which wasn't the check's zero, they were 0.05 V off. The measured values were interpolated or scaled from other doses, and the other elements and quantities are unchecked at this one. No measured shift was compared for Ge. No measured shift was compared for V.", "limits": "There is no silicon channel, gate metal or fixed charge, and the layer was put at the interface by hand. The potentials have no explicit long-range electrostatics. PET-MAD's energies favour large dipoles more than r²SCAN's do, so it probably exaggerates differences between layers. The slab's free faces can set its gap. The melt's height is fixed by an assumed volume for each oxide, which the added thickness mostly repeats.", "note": "This is one small glass. Its step scatters from glass to glass by 0.6 to 1.2 V, depending on the layer, so only the mean of many is a prediction. A state's shares are as the DFT code divides it among the atoms, and another division would give other shares.", "zero_of_the_shifts": "The blank only adds HfO₂ to HfO₂, which should shift nothing, yet its vacuum step lies 0.21 ± 0.05 V from that of the stack with no layer, for an unknown cause. So the zero of these shifts is unsure by about that much, and those from the blank were mostly more negative than the measured ones. This layer's mean shift is negative from the blank and positive from the stack with no layer, so the calculation doesn't show which way it moves a threshold.", "threshold_shift_of_all_cells_V": {"mean": -0.14, "standard_error": 0.072, "cells": 121, "mean_from_the_stack_with_no_layer": 0.063}, "r2SCAN": {"vacuum_step_hafnia_less_silica_eV": -1.286, "slab_gap_eV": 2.687, "highest_filled_state_shares": {"Si": 0.0, "O": 0.95, "Hf": 0.04, "V": 0.0, "Ge": 0.0}, "lowest_empty_state_shares": {"Si": 0.0, "O": 0.27, "Hf": 0.03, "V": 0.68, "Ge": 0.01}, "threshold_shift_V": 0.274, "largest_force_left_eV_per_angstrom": 0.102, "dopants": {"Ge": {"effective_coordination_number": 3.99, "oxygen_bond_angstrom": 1.748, "share_of_its_oxygens_on_Si": 0.25, "share_of_its_oxygens_on_Hf": 0.5}, "V": {"effective_coordination_number": 3.93, "oxygen_bond_angstrom": 1.704, "share_of_its_oxygens_on_Si": 0.0, "share_of_its_oxygens_on_Hf": 0.75}}, "Si_O_Si_bridges": 47, "oxygens_on_one_Si": 2, "O_O_bonds": 0}, "structure_from_the_learned_potentials": {"cell_angstrom": [10.5, 10.5, 28.0], "elements": "Si O Si Si Si O O O O Si O O Si O O O O O Si O O Si O O Si Si O Si O Si O O O O Si O O Si O Si O O O Si Si O Si Si Si O Si O O O Si O O O O O O O O Si O O O O O Si O O Hf O Hf O O O O O O Hf O O O Hf Hf O Hf O O Hf Hf Hf O O Hf O Hf O O Hf Hf Hf O Hf O O O Hf O O Hf Hf Hf O O O O O O Hf O O Hf O O O O O O O O O O Hf O O Hf Hf O O O O O O O V O O O Ge Ge O V O O", "tags": "0000100111000100000111001101100111011011100001101100001110011011110010002212121222122121222221112111211221222211221221211221112222211111121111111111111111111", "positions_angstrom": [[8.664, 9.329, 6.211], [10.185, 8.838, 6.15], [7.684, 6.596, 6.064], [7.259, 2.282, 8.49], [7.788, 8.603, 11.626], [2.057, 10.131, 6.132], [5.978, 1.662, 7.696], [2.664, 5.351, 11.013], [4.224, 7.266, 11.903], [2.855, 2.408, 9.024], [9.453, 3.037, 5.217], [3.985, 9.291, 7.607], [4.941, 5.082, 6.237], [10.174, 0.053, 9.716], [10.035, 4.465, 7.466], [1.264, 8.725, 8.196], [8.048, 9.364, 7.731], [1.68, 3.224, 8.263], [7.469, 8.053, 8.53], [3.678, 9.671, 12.592], [3.571, 7.281, 9.39], [2.114, 9.892, 12.141], [6.226, 5.941, 5.721], [8.746, 0.332, 5.601], [5.324, 4.368, 9.13], [3.894, 6.306, 10.656], [8.416, 2.32, 7.375], [8.948, 0.713, 10.59], [4.243, 3.19, 9.177], [5.539, 1.998, 6.15], [4.389, 0.881, 5.88], [0.451, 6.163, 12.237], [0.07, 8.028, 10.398], [7.796, 1.327, 9.655], [3.386, 0.126, 6.921], [2.49, 2.058, 10.537], [0.393, 4.932, 9.885], [2.026, 5.938, 6.085], [8.261, 10.128, 11.55], [4.793, 8.78, 11.804], [6.812, 3.724, 9.077], [6.88, 1.986, 5.228], [7.811, 8.13, 5.463], [4.512, 8.522, 8.908], [0.859, 4.606, 8.38], [9.323, 1.848, 11.697], [2.164, 2.356, 12.079], [1.22, 8.806, 6.574], [1.118, 5.001, 11.334], [5.187, 5.363, 10.389], [9.922, 4.499, 5.837], [8.8, 5.603, 5.442], [1.813, 5.718, 7.686], [5.887, 7.891, 8.39], [0.016, 7.702, 11.996], [1.078, 3.571, 12.076], [6.329, 8.666, 12.347], [4.932, 5.23, 7.841], [3.539, 5.602, 5.619], [2.038, 9.738, 10.512], [1.677, 0.885, 12.593], [0.9, 5.006, 5.321], [4.862, 9.354, 10.271], [0.748, 9.29, 9.632], [7.776, 8.016, 10.112], [8.956, 7.839, 12.474], [4.967, 3.49, 5.926], [1.839, 7.519, 5.832], [1.056, 8.761, 12.697], [8.409, 1.913, 5.804], [7.998, 6.759, 7.678], [3.024, 1.074, 8.165], [6.257, 5.256, 21.257], [7.369, 3.506, 20.966], [1.92, 1.624, 17.256], [10.09, 0.003, 20.769], [9.601, 3.368, 13.828], [7.7, 1.756, 22.78], [6.031, 5.301, 19.086], [4.891, 1.753, 22.732], [10.089, 3.498, 20.765], [3.593, 0.003, 22.356], [3.513, 8.668, 18.934], [2.121, 0.002, 20.964], [7.371, 0.008, 20.967], [2.038, 8.588, 17.48], [1.006, 1.753, 21.246], [4.835, 2.101, 15.198], [1.007, 8.753, 21.248], [2.449, 8.754, 22.778], [2.448, 1.756, 22.772], [8.845, 3.503, 22.354], [1.007, 5.252, 21.247], [9.993, 3.474, 18.63], [8.716, 1.843, 18.754], [2.059, 1.917, 15.316], [6.258, 8.757, 21.255], [5.97, 7.028, 17.112], [9.886, 6.957, 18.652], [8.526, 9.619, 16.004], [4.841, 0.006, 20.773], [4.554, 6.909, 18.589], [2.005, 5.304, 17.013], [8.844, 0.005, 22.356], [7.702, 5.254, 22.783], [6.493, 1.78, 16.022], [10.143, 1.754, 22.725], [4.892, 5.254, 22.731], [2.12, 7.003, 20.965], [6.255, 1.756, 21.256], [7.554, 1.617, 14.364], [6.048, 0.016, 16.995], [3.594, 7.002, 22.357], [3.591, 3.503, 22.356], [9.706, 0.206, 18.812], [10.088, 7.002, 20.765], [4.891, 8.753, 22.728], [3.554, 5.03, 18.447], [2.448, 5.253, 22.777], [8.652, 8.988, 18.763], [5.869, 1.672, 19.197], [8.847, 7.003, 22.356], [7.701, 8.759, 22.782], [0.807, 1.62, 19.136], [4.935, 3.472, 18.699], [3.234, 7.063, 16.985], [4.84, 7.003, 20.772], [10.143, 5.251, 22.722], [4.84, 3.503, 20.773], [2.12, 3.505, 20.96], [10.143, 8.748, 22.724], [6.277, 3.507, 17.106], [0.757, 6.962, 17.25], [0.718, 8.821, 19.046], [3.622, 2.02, 18.234], [7.222, 8.696, 17.401], [8.729, 5.101, 18.63], [7.369, 7.007, 20.972], [4.638, 0.016, 18.602], [7.27, 5.409, 17.262], [8.461, 7.088, 17.185], [2.996, 10.358, 17.197], [3.192, 4.46, 15.583], [0.697, 5.301, 19.143], [1.171, 3.493, 17.445], [0.111, 0.523, 16.949], [0.32, 5.155, 15.54], [10.095, 10.082, 15.538], [3.391, 2.886, 12.998], [7.947, 5.204, 15.33], [5.99, 8.823, 19.049], [9.021, 1.784, 13.426], [3.349, 2.939, 14.755], [9.143, 3.285, 16.628], [9.42, 4.304, 15.29], [10.023, 0.467, 14.057], [0.813, 8.967, 15.597]]}, "structure_after_r2SCAN": {"cell_angstrom": [10.5, 10.5, 28.0], "elements": "Si O Si Si Si O O O O Si O O Si O O O O O Si O O Si O O Si Si O Si O Si O O O O Si O O Si O Si O O O Si Si O Si Si Si O Si O O O Si O O O O O O O O Si O O O O O Si O O Hf O Hf O O O O O O Hf O O O Hf Hf O Hf O O Hf Hf Hf O O Hf O Hf O O Hf Hf Hf O Hf O O O Hf O O Hf Hf Hf O O O O O O Hf O O Hf O O O O O O O O O O Hf O O Hf Hf O O O O O O O V O O O Ge Ge O V O O", "tags": "0000100111000100000111001101100111011011100001101100001110011011110010002212121222122121222221112111211221222211221221211221112222211111121111111111111111111", "positions_angstrom": [[8.664, 9.329, 6.211], [10.185, 8.838, 6.15], [7.684, 6.596, 6.064], [7.259, 2.282, 8.49], [7.796, 8.597, 11.621], [2.057, 10.131, 6.132], [5.978, 1.662, 7.696], [2.659, 5.352, 10.978], [4.224, 7.265, 11.888], [2.858, 2.41, 9.023], [9.453, 3.037, 5.217], [3.985, 9.291, 7.607], [4.941, 5.082, 6.237], [10.167, 0.034, 9.696], [10.035, 4.465, 7.466], [1.264, 8.725, 8.196], [8.048, 9.364, 7.731], [1.68, 3.224, 8.263], [7.469, 8.053, 8.53], [3.684, 9.662, 12.595], [3.572, 7.28, 9.381], [2.123, 9.896, 12.142], [6.226, 5.941, 5.721], [8.746, 0.332, 5.601], [5.324, 4.364, 9.127], [3.894, 6.302, 10.646], [8.416, 2.32, 7.375], [8.957, 0.706, 10.581], [4.249, 3.183, 9.157], [5.539, 1.998, 6.15], [4.389, 0.881, 5.88], [0.468, 6.164, 12.24], [0.087, 8.015, 10.399], [7.802, 1.338, 9.662], [3.386, 0.126, 6.921], [2.505, 2.068, 10.538], [0.386, 4.915, 9.888], [2.026, 5.938, 6.085], [8.265, 10.124, 11.541], [4.797, 8.776, 11.802], [6.814, 3.727, 9.064], [6.88, 1.986, 5.228], [7.811, 8.13, 5.463], [4.512, 8.522, 8.908], [0.859, 4.606, 8.38], [9.374, 1.82, 11.691], [2.191, 2.365, 12.082], [1.22, 8.806, 6.574], [1.123, 4.999, 11.331], [5.186, 5.355, 10.387], [9.922, 4.499, 5.837], [8.8, 5.603, 5.442], [1.813, 5.718, 7.686], [5.887, 7.891, 8.39], [0.027, 7.699, 11.996], [1.106, 3.577, 12.085], [6.335, 8.659, 12.338], [4.932, 5.23, 7.841], [3.539, 5.602, 5.619], [2.038, 9.738, 10.514], [1.709, 0.893, 12.591], [0.9, 5.006, 5.321], [4.86, 9.355, 10.269], [0.752, 9.282, 9.634], [7.785, 8.011, 10.108], [8.965, 7.839, 12.469], [4.967, 3.49, 5.926], [1.839, 7.519, 5.832], [1.055, 8.77, 12.697], [8.409, 1.913, 5.804], [7.998, 6.759, 7.678], [3.024, 1.074, 8.165], [6.36, 5.266, 21.273], [7.472, 3.517, 20.983], [2.035, 1.631, 17.276], [10.193, 0.014, 20.785], [9.656, 3.37, 13.816], [7.802, 1.768, 22.797], [6.147, 5.312, 19.099], [4.993, 1.764, 22.749], [10.192, 3.51, 20.781], [3.696, 0.014, 22.372], [3.619, 8.667, 18.952], [2.224, 0.013, 20.98], [7.473, 0.019, 20.983], [2.159, 8.586, 17.5], [1.108, 1.764, 21.262], [4.935, 2.145, 15.179], [1.11, 8.764, 21.265], [2.552, 8.765, 22.795], [2.551, 1.766, 22.788], [8.948, 3.514, 22.37], [1.11, 5.263, 21.263], [10.102, 3.473, 18.644], [8.832, 1.846, 18.796], [2.175, 1.92, 15.337], [6.361, 8.768, 21.271], [6.076, 7.045, 17.124], [10.006, 6.97, 18.667], [8.645, 9.608, 16.005], [4.944, 0.017, 20.789], [4.664, 6.912, 18.601], [2.109, 5.308, 17.018], [8.947, 0.016, 22.372], [7.804, 5.265, 22.799], [6.579, 1.808, 16.017], [10.246, 1.765, 22.741], [4.994, 5.265, 22.748], [2.222, 7.014, 20.981], [6.358, 1.767, 21.272], [7.616, 1.612, 14.348], [6.159, 0.047, 17.008], [3.696, 7.013, 22.373], [3.694, 3.514, 22.372], [9.818, 0.211, 18.828], [10.191, 7.013, 20.781], [4.994, 8.764, 22.745], [3.673, 5.024, 18.445], [2.551, 5.264, 22.794], [8.742, 9.013, 18.787], [5.98, 1.684, 19.21], [8.95, 7.014, 22.373], [7.804, 8.77, 22.798], [0.924, 1.621, 19.148], [5.055, 3.481, 18.713], [3.346, 7.061, 17.008], [4.943, 7.014, 20.788], [10.246, 5.262, 22.738], [4.943, 3.514, 20.79], [2.223, 3.516, 20.976], [10.246, 8.759, 22.741], [6.381, 3.529, 17.101], [0.861, 6.969, 17.252], [0.822, 8.823, 19.057], [3.747, 2.036, 18.228], [7.326, 8.712, 17.421], [8.852, 5.094, 18.618], [7.472, 7.018, 20.988], [4.75, 0.036, 18.615], [7.383, 5.429, 17.273], [8.566, 7.106, 17.226], [3.1, 10.364, 17.232], [3.273, 4.482, 15.561], [0.808, 5.315, 19.155], [1.292, 3.498, 17.479], [0.214, 0.537, 16.951], [0.427, 5.118, 15.556], [10.21, 10.089, 15.55], [3.427, 2.893, 12.989], [8.07, 5.211, 15.36], [6.091, 8.84, 19.061], [9.082, 1.784, 13.421], [3.432, 2.96, 14.747], [9.259, 3.236, 16.621], [9.521, 4.281, 15.303], [10.108, 0.499, 14.081], [0.93, 8.98, 15.598]]}, "run_times": ["melt and quench of 2 cells with the learned potential PET-MAD, 64 runs (157 atoms): 1,964 to 4,456 s each on 4 vCPUs (AMD EPYC, Intel Xeon).", "r²SCAN relaxation, 128 runs (157 atoms): 90 to 927 s each on 16 vCPUs (AMD EPYC, Intel Xeon).", "HSE06 single point, 4 runs (157 atoms): 409 to 701 s each on 16 vCPUs (AMD EPYC)."]}